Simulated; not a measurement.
{"series": "Permittivity and gap: perovskite SrTiO₃ with 1 Zn for Ti in 8 formula units, made neutral, in the lowest arrangement found, stress-free", "what_changes": "what makes it neutral", "about": "These values are gathered from the members' own records, and the series may have further members that aren't given here. A pair of members is compared in the methods that have both. The methods disagree on it if two put it in opposite orders, each by more than any stated margin, and it's otherwise too close to tell if one is within that margin. Signs are counted likewise. A percentage is null where the mean size is within the margin. Agreement between methods doesn't show that they're right.", "quantities": [{"quantity": "1000 over the mean static permittivity", "methods_and_checks": ["DFT in VASP at 0 K, in small ordered cells, from structures that the learned potential PET-MAD proposed. Each functional has its own relaxations. A ferroelectric cell's permittivity is that of one frozen domain. So a dopant or strain that makes it more polar can lower it here, and yet raise it at room temperature, by bringing the Curie point nearer. No such permittivity has a check against measurements. Of the checks against measurements that bear on such cells, r²SCAN+rVV10 passed 2 and missed 3, as the members' records say. It missed the check of changes with doping and alloying. A doped cell is one arrangement in one shape of cell, either of which can decide the sign of a change. Undoped SrTiO₃ is slightly ferroelectric here in r²SCAN+rVV10 and PBEsol, but not in the LDA, so a change that undoes this can raise its permittivity. The real crystal isn't polar even when cold, because of its ions' quantum motion, which is left out here."], "members": [{"member": "1 O vacancy", "note": "By formal charges, its ions' shifts give a polarisation in µC/cm² of 4.8 in r²SCAN+rVV10, 5.5 in PBEsol and 4.6 in the LDA. Its own record lists a doubt.", "PBEsol": 1.8, "LDA": 6.5}, {"member": "2 La for Sr", "note": "As the cell repeats, its added La and Zn atoms form endless rows of sites under 4 Å apart. By formal charges, its ions' shifts give a polarisation in µC/cm² of 10.6 in r²SCAN+rVV10, 13.5 in PBEsol and 8.7 in the LDA. Its own record lists a doubt.", "PBEsol": 8.5, "LDA": 7.0}, {"member": "2 Nb for Ti", "note": "As the cell repeats, its added Zn and Nb atoms form endless sheets of sites under 4 Å apart. By formal charges, its ions' shifts give a polarisation in µC/cm² of 6.8 in r²SCAN+rVV10, 8.4 in PBEsol and 4.4 in the LDA. Its own record lists a doubt.", "PBEsol": 3.9, "LDA": 3.8}, {"member": "2 Ta for Ti", "note": "As the cell repeats, its added Ta and Zn atoms form endless rows of sites under 4 Å apart. By formal charges, its ions' shifts give a polarisation in µC/cm² of 8.4 in r²SCAN+rVV10, 10 in PBEsol and 6.7 in the LDA. Its own record lists a doubt.", "LDA": 8.3}]}, {"quantity": "the permittivity between fields of ±1 MV/cm along the most polarisable axis", "methods_and_checks": ["DFT in VASP at 0 K, in small ordered cells, from structures that the learned potential PET-MAD proposed. Each functional has its own relaxations. Of the checks against measurements that bear on such cells, r²SCAN+rVV10 passed none and missed 1, as the members' records say. A doped cell is one arrangement in one shape of cell, either of which can decide the sign of a change."], "members": [{"member": "1 O vacancy", "note": "Its own record lists a doubt.", "PBEsol": 204.0, "LDA": 115.0}, {"member": "2 La for Sr", "note": "As the cell repeats, its added La and Zn atoms form endless rows of sites under 4 Å apart. The field switches it in r²SCAN+rVV10 and PBEsol. Its own record lists a doubt.", "PBEsol": 182.0, "LDA": 151.0}, {"member": "2 Nb for Ti", "note": "As the cell repeats, its added Zn and Nb atoms form endless sheets of sites under 4 Å apart. The field switches it in r²SCAN+rVV10 and PBEsol. Its own record lists a doubt.", "PBEsol": 196.0, "LDA": 151.0}, {"member": "2 Ta for Ti", "note": "As the cell repeats, its added Ta and Zn atoms form endless rows of sites under 4 Å apart. Its own record lists a doubt.", "LDA": 113.0}]}, {"quantity": "the gap, in eV", "methods_and_checks": ["DFT in VASP at 0 K, in small ordered cells, from structures that the learned potential PET-MAD proposed. Each functional has its own relaxations, but for the hybrids and any G₀W₀, which are on the r²SCAN+rVV10 structures. Of the checks against measurements that bear on such cells, HSE06 passed 1 and missed none, as the members' records say. A doped cell is one arrangement in one shape of cell, either of which can decide the sign of a change."], "members": [{"member": "1 O vacancy", "note": "Its own record lists a doubt.", "PBEsol": 1.4, "LDA": 1.29, "HSE06": 2.94, "dielectric-dependent hybrid": 2.96}, {"member": "2 La for Sr", "note": "As the cell repeats, its added La and Zn atoms form endless rows of sites under 4 Å apart. Its own record lists a doubt.", "PBEsol": 1.68, "LDA": 1.43, "HSE06": 3.23, "dielectric-dependent hybrid": 3.19}, {"member": "2 Nb for Ti", "note": "As the cell repeats, its added Zn and Nb atoms form endless sheets of sites under 4 Å apart. Its own record lists a doubt.", "PBEsol": 1.45, "LDA": 1.25, "HSE06": 3.02, "dielectric-dependent hybrid": 3.05}, {"member": "2 Ta for Ti", "note": "As the cell repeats, its added Ta and Zn atoms form endless rows of sites under 4 Å apart. Its own record lists a doubt.", "PBEsol": 1.41, "LDA": 1.22, "HSE06": 3.0, "dielectric-dependent hybrid": 3.08}], "agreement": {"margin": 0.02, "all methods": {"on_each_member's_sign": {"agree": 4, "disagree": 0}, "on_each_pair's_order": {"agree": 3, "disagree": 3}}}}]}